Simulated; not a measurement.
{"material": "Sn(100) on NaCl(110) (rock salt structure)", "family": "metal films on oxides and halides", "design": {"metal": "Sn(100)", "substrate": "NaCl(110)"}, "interface": "Sn(100) on NaCl(110) (rock salt structure)", "metal_structure": "β-tin", "model": "A clean film on a clean face, at 0 K. It is strained to a common cell with at least six of its atoms to a layer, and never to a smaller one or a multiple of that, even where the two lattices match, so it usually meets the face at many different sites. The work of adhesion is the work to part them, or twice the metal's surface energy if that is less. The contact angle follows from it by the Young–Dupré equation.", "method": "r²SCAN+rVV10 with PAW, in the DFT code. The learned potential PET-MAD searched for the face's reconstruction and the film's placing, and DFT relaxed the lowest that it found, with the ceramic's lower half held and the film's outer layers rigid. There is no dipole correction. Each material's crystal, the ceramic's surface energy and the metal's were calculated once beforehand, and aren't among this design's timed runs. The crystals are from the DFT code, and a surface energy whose method isn't given above is from the DFT code.", "check_against_measurements": {"summary": "The work of adhesion was compared with published wetting, mostly read at second hand (Harding 1970, Ogino 1973, Li 1992, Gladkikh 2015, and others). Nearly all is of liquid drops, whose works were divided by 0.78, the median ratio of the liquids' measured tensions to the calculated surface energies. On 46 pairs, changes were 0.73 J/m² off, against 0.84 for predicting none, but changes of substrate alone were no better than predicting none, and Fe, Co and Ni on silica came out about 1 J/m² too low. So the least change is supported only for a change of metal. A single contact angle, fitted to all pairs, does better, at 0.60. Pairs that reacted in the laboratory were left out, though some are allowed here, such as Ti on MgO. The angle was not scored, and the height and the barrier are unchecked. Three pairs that were found later, on Y₂O₃ and BaTiO₃, were missed by 0.4 to 0.6 J/m², and leave those figures nearly as they are. Only 16 of the listed crystals were compared, so the rest are unchecked, as are films of Sb, Bi and compounds.", "properties": {"work of adhesion": {"bar": "missed, with an error in a change of 0.73 J/m² where at most 0.45 was allowed, and 73% of signs right where 80% were needed", "least_change_taken_as_resolved": "0.8 J/m²"}}, "failed": {"a work of adhesion's change between two substrates": "an error in a change of 0.68 J/m², against a bar of 0.45 and 0.60 for predicting no change"}}, "work_of_adhesion_J_per_m2": 0.32, "work_to_part_J_per_m2": 0.32, "work_to_part_before_sides_relax_J_per_m2": 0.33, "work_to_part_by_PET_MAD_J_per_m2": 0.1, "given_back_as_sides_relax_J_per_m2": {"film": 0.01, "ceramic": 0.0}, "contact_angle_degrees": 118, "metal_surface_energy_J_per_m2": 0.59, "ceramic_surface_energy_mean_of_both_faces_J_per_m2": 0.47, "first_layer_above_highest_ceramic_atom_angstrom": 3.14, "first_layer_to_nearest_ceramic_atom": {"Sn–Na": {"least_angstrom": 3.34, "mean_angstrom": 3.76, "film_atoms": 12, "film_atoms_near_the_least": 6, "near_means_within_angstrom": 0.35}, "Sn–Cl": {"least_angstrom": 3.24, "mean_angstrom": 3.71, "film_atoms": 12, "film_atoms_near_the_least": 5, "near_means_within_angstrom": 0.35}}, "in_the_top_angstrom_of_a_cell_of_the_bare_face": "1 Cl and 1 Na", "area_angstrom2": 109.6, "film_principal_strains": [0.0188, -0.0316], "angle_as_laid_between_film_shortest_in_plane_bond_and_face_shortest_repeat_degrees": 38.9, "k_mesh": [3, 2, 1], "electron_barrier_with_HSE06_edges_eV": 3.02, "ceramic_HSE06_gap_on_its_mesh_eV": 6.65, "barrier_range_over_the_middle_atoms_eV": 0.24, "barrier_definition": "The bulk's HSE06 conduction edge, lined up on the electrostatic potential at the slab's middle atoms, less the slab's r²SCAN+rVV10 Fermi level. The range is the span of those atoms' line-ups. That span is between single sites of a thin, relaxed slab, and isn't the mean's error. In 173 test designs the innermost atoms alone moved the mean by at most about 0.25 eV.", "structure_relaxed_by_PET_MAD": {"cell_angstrom": [[-7.873, 5.567, 0.0], [-3.937, -11.134, 0.0], [0.0, 0.0, 31.02]], "elements": ["Na", "Na", "Na", "Na", "Na", "Cl", "Cl", "Cl", "Cl", "Cl", "Na", "Na", "Na", "Na", "Na", "Cl", "Cl", "Cl", "Cl", "Cl", "Na", "Na", "Na", "Na", "Na", "Cl", "Cl", "Cl", "Cl", "Cl", "Na", "Na", "Na", "Na", "Na", "Cl", "Cl", "Cl", "Cl", "Cl", "Na", "Na", "Na", "Na", "Na", "Cl", "Cl", "Cl", "Cl", "Cl", "Sn", "Sn", "Sn", "Sn", "Sn", "Sn", "Sn", "Sn", "Sn", "Sn", "Sn", "Sn", "Sn", "Sn", "Sn", "Sn", "Sn", "Sn", "Sn", "Sn", "Sn", "Sn", "Sn", "Sn", "Sn", "Sn", "Sn", "Sn", "Sn", "Sn", "Sn", "Sn", "Sn", "Sn", "Sn", "Sn", "Sn", "Sn", "Sn", "Sn", "Sn", "Sn", "Sn", "Sn", "Sn", "Sn", "Sn", "Sn"], "positions_angstrom": [[-5.91, -2.779, 5.679], [-5.91, 2.788, 5.679], [-1.974, -2.779, 5.679], [-5.91, -8.346, 5.679], [-9.847, -2.779, 5.679], [-5.898, -5.568, 5.5], [-5.898, -0.0, 5.5], [-9.835, -0.0, 5.5], [-1.961, -0.0, 5.5], [-9.835, -5.568, 5.5], [-7.864, -5.565, 7.423], [-7.864, 0.002, 7.423], [-3.927, -5.565, 7.423], [-3.927, 0.002, 7.423], [-11.8, -5.565, 7.423], [-7.873, -2.783, 7.505], [-7.873, 2.784, 7.505], [-3.937, -2.783, 7.505], [-3.937, 2.784, 7.505], [-3.937, -8.351, 7.505], [-5.905, -2.784, 9.481], [-5.905, 2.784, 9.481], [-1.968, -2.784, 9.481], [-5.905, -8.351, 9.481], [-9.842, -2.784, 9.481], [-5.905, -5.567, 9.481], [-5.905, -0.0, 9.481], [-1.968, -5.567, 9.481], [-1.968, -0.0, 9.481], [-9.842, -5.567, 9.481], [-7.877, -5.571, 11.493], [-7.868, 0.007, 11.498], [-3.936, -5.564, 11.486], [-3.934, 0.003, 11.479], [0.0, 0.004, 11.48], [-7.875, -2.78, 11.503], [-7.869, 2.782, 11.479], [-3.939, -2.788, 11.478], [-7.875, -8.348, 11.475], [-3.929, -8.34, 11.479], [-5.896, -2.786, 13.353], [-5.899, 2.784, 13.348], [-1.965, -2.748, 13.328], [-5.906, -8.363, 13.329], [-9.849, -2.785, 13.355], [-5.893, -5.593, 13.446], [-5.883, -0.004, 13.426], [-1.982, -5.528, 13.475], [-1.965, 0.01, 13.415], [-9.859, -5.567, 13.426], [-13.438, -4.168, 16.712], [-14.067, -10.678, 16.647], [-10.795, -5.983, 16.7], [-11.45, -12.49, 16.686], [-16.032, -2.289, 16.603], [-16.669, -8.773, 16.649], [-14.06, -7.14, 16.704], [-10.833, -2.535, 16.638], [-11.46, -9.019, 16.607], [-8.172, -4.381, 16.689], [-16.698, -5.321, 16.697], [-13.427, -0.624, 16.669], [-16.338, -5.549, 19.671], [-13.071, -0.901, 19.663], [-13.724, -7.426, 19.644], [-10.46, -2.765, 19.58], [-11.102, -9.254, 19.569], [-7.814, -4.616, 19.635], [-13.785, -3.867, 19.655], [-14.432, -10.392, 19.664], [-11.17, -5.742, 19.67], [-11.82, -12.242, 19.629], [-8.528, -7.602, 19.563], [-17.049, -8.524, 19.59], [-13.254, -4.258, 22.586], [-13.91, -10.753, 22.586], [-10.629, -6.114, 22.586], [-11.286, -12.609, 22.586], [-15.878, -2.403, 22.586], [-16.534, -8.898, 22.586], [-14.238, -7.042, 22.586], [-10.957, -2.403, 22.586], [-11.614, -8.898, 22.586], [-8.333, -4.258, 22.586], [-16.862, -5.186, 22.586], [-13.582, -0.547, 22.586], [-16.206, -5.65, 25.52], [-12.926, -1.011, 25.52], [-13.582, -7.506, 25.52], [-10.301, -2.866, 25.52], [-10.957, -9.362, 25.52], [-7.677, -4.722, 25.52], [-13.91, -3.794, 25.52], [-14.566, -10.29, 25.52], [-11.286, -5.65, 25.52], [-11.942, -12.145, 25.52], [-8.661, -7.506, 25.52], [-17.19, -8.434, 25.52]]}, "structure_relaxed_by_DFT": {"cell_angstrom": [[-7.873, 5.567, 0.0], [-3.937, -11.134, 0.0], [0.0, 0.0, 31.02]], "elements": ["Na", "Na", "Na", "Na", "Na", "Cl", "Cl", "Cl", "Cl", "Cl", "Na", "Na", "Na", "Na", "Na", "Cl", "Cl", "Cl", "Cl", "Cl", "Na", "Na", "Na", "Na", "Na", "Cl", "Cl", "Cl", "Cl", "Cl", "Na", "Na", "Na", "Na", "Na", "Cl", "Cl", "Cl", "Cl", "Cl", "Na", "Na", "Na", "Na", "Na", "Cl", "Cl", "Cl", "Cl", "Cl", "Sn", "Sn", "Sn", "Sn", "Sn", "Sn", "Sn", "Sn", "Sn", "Sn", "Sn", "Sn", "Sn", "Sn", "Sn", "Sn", "Sn", "Sn", "Sn", "Sn", "Sn", "Sn", "Sn", "Sn", "Sn", "Sn", "Sn", "Sn", "Sn", "Sn", "Sn", "Sn", "Sn", "Sn", "Sn", "Sn", "Sn", "Sn", "Sn", "Sn", "Sn", "Sn", "Sn", "Sn", "Sn", "Sn", "Sn", "Sn"], "positions_angstrom": [[-5.91, -2.779, 5.679], [-5.91, 2.788, 5.679], [-1.974, -2.779, 5.679], [-5.91, -8.346, 5.679], [-9.847, -2.779, 5.679], [-5.898, -5.568, 5.5], [-5.898, -0.0, 5.5], [-9.835, -0.0, 5.5], [-1.961, -0.0, 5.5], [-9.835, -5.568, 5.5], [-7.864, -5.565, 7.423], [-7.864, 0.002, 7.423], [-3.927, -5.565, 7.423], [-3.927, 0.002, 7.423], [-11.8, -5.565, 7.423], [-7.873, -2.783, 7.505], [-7.873, 2.784, 7.505], [-3.937, -2.783, 7.505], [-3.937, 2.784, 7.505], [-3.937, -8.351, 7.505], [-5.905, -2.784, 9.481], [-5.905, 2.784, 9.481], [-1.968, -2.784, 9.481], [-5.905, -8.351, 9.481], [-9.842, -2.784, 9.481], [-5.905, -5.567, 9.481], [-5.905, 0.0, 9.481], [-1.968, -5.567, 9.481], [-1.968, 0.0, 9.481], [-9.842, -5.567, 9.481], [-7.882, -5.577, 11.482], [-7.865, 0.007, 11.484], [-3.938, -5.568, 11.472], [-3.93, -0.002, 11.468], [-0.006, 0.001, 11.47], [-7.873, -2.784, 11.454], [-7.87, 2.781, 11.452], [-3.931, -2.791, 11.448], [-7.876, -8.351, 11.446], [-3.94, -8.345, 11.45], [-5.904, -2.792, 13.305], [-5.899, 2.779, 13.33], [-1.958, -2.772, 13.324], [-5.919, -8.36, 13.326], [-9.839, -2.782, 13.303], [-5.899, -5.592, 13.383], [-5.875, -0.019, 13.37], [-1.98, -5.543, 13.396], [-1.968, 0.003, 13.368], [-9.868, -5.558, 13.375], [-13.479, -4.168, 16.617], [-14.107, -10.708, 16.594], [-10.8, -5.975, 16.609], [-11.475, -12.476, 16.537], [-16.012, -2.278, 16.342], [-16.653, -8.72, 16.469], [-14.036, -7.134, 16.625], [-10.849, -2.575, 16.474], [-11.484, -9.004, 16.372], [-8.154, -4.392, 16.562], [-16.709, -5.299, 16.616], [-13.382, -0.581, 16.597], [-16.488, -5.468, 19.548], [-13.207, -0.812, 19.544], [-13.859, -7.319, 19.529], [-10.596, -2.663, 19.407], [-11.265, -9.147, 19.34], [-7.971, -4.556, 19.492], [-13.626, -3.978, 19.529], [-14.292, -10.481, 19.548], [-10.996, -5.826, 19.544], [-11.65, -12.314, 19.474], [-8.354, -7.725, 19.315], [-16.897, -8.626, 19.404], [-13.254, -4.255, 22.442], [-13.91, -10.75, 22.442], [-10.629, -6.11, 22.442], [-11.286, -12.605, 22.442], [-15.878, -2.399, 22.442], [-16.534, -8.894, 22.442], [-14.238, -7.038, 22.442], [-10.957, -2.399, 22.442], [-11.614, -8.894, 22.442], [-8.333, -4.255, 22.442], [-16.862, -5.182, 22.442], [-13.582, -0.543, 22.442], [-16.206, -5.646, 25.376], [-12.926, -1.007, 25.376], [-13.582, -7.502, 25.376], [-10.301, -2.863, 25.376], [-10.957, -9.358, 25.376], [-7.677, -4.719, 25.376], [-13.91, -3.791, 25.376], [-14.566, -10.286, 25.376], [-11.286, -5.646, 25.376], [-11.942, -12.142, 25.376], [-8.661, -7.502, 25.376], [-17.19, -8.43, 25.376]]}, "run_times": ["search of a film's placings with PET-MAD (98 atoms): 38 s on 16 vCPUs (AMD EPYC).", "r²SCAN+rVV10 relaxation of a slab, 5 runs (48 to 98 atoms): 41 to 352 s each on 16 vCPUs (AMD EPYC, Intel Xeon).", "r²SCAN+rVV10 relaxation of a joined cell (98 atoms): 139 s on 16 vCPUs (AMD EPYC).", "r²SCAN+rVV10 relaxation of a bare slab, 2 runs (50 atoms): 24 to 32 s each on 16 vCPUs (AMD EPYC).", "r²SCAN+rVV10 relaxation of a bare film in the DFT code, 2 runs (48 atoms): 42 to 63 s each on 16 vCPUs (AMD EPYC).", "r²SCAN+rVV10 single point of a crystal (2 atoms): 5 s on 16 vCPUs (Intel Xeon).", "HSE06 single point of a crystal (2 atoms): 12 s on 16 vCPUs (Intel Xeon).", "r²SCAN+rVV10 single point of a joined cell (98 atoms): 26 s on 16 vCPUs (AMD EPYC)."]}